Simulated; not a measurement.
{"formula": "Ca3Zn2Bi4", "space_group": "C2/m", "property": "relaxed structure and formation energy", "method": {"name": "r²SCAN+rVV10", "program": "our DFT code"}, "notes": ["The values with spin–orbit coupling rest on a further run, with no atom moved. All the others leave it out. In our tests on six compounds, our DFT code and VASP differed by 0.01 eV per atom on average in the coupling's effect on the formation energy.", "The hull is built from a list of measured and predicted phases of these elements, in the same method. Most of those were relaxed by a learned potential and then loosely by DFT, which in a few left the potential's cell as it was.", "Without spin–orbit coupling, which lowers free atoms of Tl, Pb, Bi and Po, the cohesive energy is too high.", "The states at the Fermi level are averaged over about 0.1 eV.", "A label such as Ca1 counts that element's sites, in the structure's order.", "The formation energy is relative to fcc Ca, hcp Zn and rhombohedral Bi.", "Our list of phases has no other structure of this formula, so none was compared."], "structure": {"cell": {"a": 16.52, "b": 4.589, "c": 7.226, "beta": 113.34}, "sites": [["Ca", "2a", 0, 0, 0], ["Ca", "4i", 0.1348, 0, 0.6185], ["Zn", "4i", 0.3327, 0, 0.0216], ["Bi", "4i", 0.2114, 0, 0.2251], ["Bi", "4i", 0.4904, 0, 0.7001]], "relaxed_in": "r²SCAN+rVV10", "before_relaxation": {"source": "a calculated one from the Alexandria database", "space_group": "C2/m", "cell": {"a": 16.718, "b": 4.685, "c": 7.25, "beta": 113.61}, "sites": [["Ca", "2a", 0, 0, 0], ["Ca", "4i", 0.1337, 0, 0.6342], ["Zn", "4i", 0.3358, 0, 0.0178], ["Bi", "4i", 0.2129, 0, 0.2317], ["Bi", "4i", 0.4849, 0, 0.6969]]}}, "values": {"formation_energy_eV_per_atom": -0.632, "energy_above_hull_meV_per_atom": 33, "cohesive_energy_eV_per_atom": 2.88, "band_gap_eV": 0.0, "states_at_fermi_level_per_eV_per_atom": 0.23, "unenhanced_sommerfeld_coefficient_mJ_per_K2_per_mol_of_atoms": 0.55, "density_g_per_cm3": 7.18, "volume_Å3_per_atom": 27.94, "magnetic_order": "none", "formation_energy_with_spin_orbit_eV_per_atom": -0.622, "band_gap_with_spin_orbit_eV": 0.0, "states_at_fermi_level_with_spin_orbit_per_eV_per_atom": 0.2, "dimensions_of_bonding": 3, "is_polar": false, "nearest_neighbours_Å": {"Zn–Bi": 2.82, "Ca–Bi": 3.12}, "neighbours": {"Ca1": "6 Bi (4 at 3.12 and 2 at 3.22 Å) and 4 Zn at 3.64 Å", "Ca2": "7 Bi at 3.27 to 3.54 Å and 3 Zn (2 at 3.35 and 1 at 3.41 Å) [1 more Bi at 4.05 Å]", "Zn": "4 Bi (3 at 2.82 and 1 at 2.92 Å), 5 Ca (2 at 3.35, 1 at 3.41 and 2 at 3.64 Å) and 2 Zn at 3.48 Å", "Bi1": "3 Zn (2 at 2.82 and 1 at 2.92 Å) and 4 Ca (1 at 3.22, 2 at 3.27 and 1 at 3.54 Å) [1 more Ca at 4.05 Å]", "Bi2": "1 Zn at 2.82 Å, 1 Bi at 3.03 Å and 6 Ca (2 at 3.12, 2 at 3.33 and 2 at 3.52 Å)"}, "lowest_mixture_of_other_formulas": [{"formula": "Ca9Zn4Bi9", "space_group": "Pbam", "share_of_atoms": 0.8, "formation_energy_eV_per_atom": -0.812, "structure_is_from": "the Materials Project"}, {"formula": "Bi", "share_of_atoms": 0.117}, {"formula": "Ca4Zn51", "space_group": "R-3", "share_of_atoms": 0.083, "formation_energy_eV_per_atom": -0.193, "structure_is_from": "the Materials Project"}], "energy_above_that_mixture_meV_per_atom": 33}, "notes_on_the_results": {"notes": ["DFT reaches this structure both by itself and after a learned potential has taken the relaxation's first steps. No distortion of lower symmetry was looked for, except any that an order of spins or orbitals brings, so the crystal may be unstable against one.", "No moments survive from a start with parallel spins.", "Its electrons could fill whole bands, but these overlap the next by at least 0.80 eV."], "on_the_method": {"known_error": "On compounds with a large volume per atom in our tests, it missed measured formation enthalpies by 0.06 eV per atom and volumes by 1.7% on average. Its competing phases and elements may have used any of our builds. Put on one zero, their energies agreed within 0.13 meV per atom in nine of ten, but about one magnetic run in fifty ended in another state."}}, "run_times": {"relaxation_and_ground_state": ["The learned potential PET-MAD, first guess at the structure, which DFT may not use (9 atoms): 16 s on 4 vCPUs (AMD EPYC).", "Our DFT code, r²SCAN+rVV10 single point, 3 runs (9 atoms): from 13 s (135 k-points, light settings) to 20 s (45 k-points, spin-polarised) on 4 vCPUs (AMD EPYC), summing to 52 s.", "Our DFT code, r²SCAN+rVV10 single point, 2 runs (9 atoms): 9 s (135 k-points, spin-polarised, light settings) and 13 s (384 k-points) on 16 vCPUs (AMD EPYC).", "Our DFT code, r²SCAN+rVV10 relaxation, 2 runs (9 atoms): 10 s (60 k-points, 5 steps) and 19 s (160 k-points, 7 steps) on 16 vCPUs (AMD EPYC).", "Our DFT code, r²SCAN+rVV10 single point with band energies, 3 runs (9 atoms, 200 k-points): from 10 s (bands at 41 k-points) to 14 s (bands at 282 k-points) on 16 vCPUs (AMD EPYC), summing to 34 s.", "Our DFT code, r²SCAN+rVV10 single point with density of states (9 atoms, 80 k-points, 640-point k-mesh for the density of states): 12 s on 16 vCPUs (AMD EPYC).", "Our DFT code, r²SCAN+rVV10+SOC single point with density of states (9 atoms, 80 k-points, 640-point k-mesh for the density of states): 39 s on 16 vCPUs (AMD EPYC).", "Together these used 41 vCPU-minutes."]}}